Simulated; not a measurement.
{"formula": "Tl2CeUS4", "space_group": "P2/m", "property": "magnetic ground state among collinear orders", "method": {"name": "r²SCAN+rVV10", "program": "dft", "known_error": "On compounds of Ce, Yb and the actinides in our tests, it told rightly whether a magnet has a net moment or is an antiferromagnet in 29 of 41, and gave moments to 30 of 43 that have no magnetic order. Its competing phases and elements may have used any of our builds. Put on one zero, their energies agreed within 0.13 meV per atom in nine of ten, but about one magnetic run in fifty ended in another state."}, "notes": ["The moments are spins alone, and a site's is that within a sphere whose radius is about 0.4 of its atom's shortest bond.", "The values with spin–orbit coupling rest on a further run, with no atom moved and the spins started along c. All the others leave it out. A small change in Ce's spin doesn't show that the coupling matters little.", "r²SCAN leaves the 4f electron of trivalent Ce at the Fermi level, which can make an insulator a metal. A partly filled 4f shell has several states in r²SCAN, and a calculation can end in one that is up to 0.1 eV per atom above the lowest.", "A partly filled 5f shell has several states in r²SCAN, and a calculation can end in one that is up to 0.1 eV per atom above the lowest, with another gap and another ranking of the magnetic orders.", "The moments on uranium are the spins alone, without the orbital moment, which opposes the spin and is usually as large or larger. The real moments on uranium, and their order, may be quite different, or they may vanish.", "The fillings of the 5f orbitals in these states weren't compared, so some of the difference between them may not be a coupling of the spins.", "r²SCAN puts the filled 5f levels of uranium too high and the empty ones too low, so the real gap may be much wider than r²SCAN's.", "With spin–orbit coupling a gap in r²SCAN+rVV10 is usually too narrow, so it needn't be nearer the real one than the gap without.", "The moment on Ce is the spin alone, without the orbital moment, which opposes the spin and is usually larger."], "caution": "Some of these results are doubtful; see the notes after them.", "values": {"magnetic_order": "antiferromagnetic", "kind_of_order_is_decided_in_this_method": true, "net_moment_μB_per_formula_unit": 0.0, "site_moments_μB": {"Ce": [1.0, -1.0], "U": [2.48, -2.48]}, "with_spin_orbit": {"sizes_of_spin_moments_μB": {"Ce": 0.99, "U": 2.31}}, "without_it_on_the_same_k_points": {"sizes_of_spin_moments_μB": {"Ce": 1.0, "U": 2.48}}, "list_of_orders": [{"order": "the ground state's order (spins opposed in all of the U–U pairs at 4.15 Å, none at 7.19 Å and none of the Ce–Ce pairs at 7.78 Å)", "energy_meV_per_magnetic_atom": -40}, {"order": "spins opposed in all of the U–U pairs at 4.15 Å, all at 7.19 Å and none of the Ce–Ce pairs at 7.78 Å", "energy_meV_per_magnetic_atom": -31}, {"order": "spins opposed in all of the U–U pairs at 4.15 Å, all at 7.19 Å and all of the Ce–Ce pairs at 7.78 Å", "energy_meV_per_magnetic_atom": -31}, {"order": "parallel spins", "energy_meV_per_magnetic_atom": 0}]}, "structure": {"cell": {"a": 7.178, "b": 4.143, "c": 7.809, "beta": 107.77}, "sites": [["Tl", "1a", 0, 0, 0], ["Tl", "1e", 0.5, 0.5, 0], ["Ce", "1f", 0, 0.5, 0.5], ["U", "1g", 0.5, 0, 0.5], ["S", "2m", 0.2403, 0, 0.7057], ["S", "2n", 0.2703, 0.5, 0.2957]], "relaxed_in": "r²SCAN+rVV10", "starting_structure": "a calculated one from the Alexandria database"}, "ground_state": {"method": "r²SCAN+rVV10", "program": "dft", "energy_above_hull_meV_per_atom": 57}, "notes_on_the_results": {"notes": ["By their coarse meshes of k-points, the list's energies can be several meV off.", "U spins are opposed in all of the U–U pairs at 4.14 Å. Ce spins are opposed in all of the Ce–Ce pairs at 4.14 Å. The spins form (010) layers 2.1 Å apart, two up and two down.", "This is the lowest state found from 11 collinear starts. The list's distances and energies, per Ce or U atom, are from rougher runs with fewer k-points, on the structure relaxed from parallel spins. With the two compared states relaxed and with the full k-points, this state lies 24 meV per Ce or U atom below parallel spins. The list leaves out further states, from −31 up."]}}